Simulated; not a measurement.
{"formula": "In2SnO5", "space_group": "Cmcm", "property": "refractive index and optical absorption", "method": {"name": "r²SCAN by independent particles, moved to HSE06's gap, without excitons, local fields, phonons or spin–orbit coupling", "program": "dft", "known_error": "In our tests on 54 crystals with direct gaps over 1.2 eV, it missed the refractive index measured below the gap by 3% on average, while Abbe numbers were about a quarter too high, and absorption near the edge was often only half the measured."}, "notes": ["The onsets share the error of HSE06's gap. In our tests on 31 oxides and halides of Zn, Cd, Ga, In, Ge, Sn or Sb, HSE06's gap was nearly always narrower than the measured one, by 0.55 eV on average.", "The remaining notes are on the crystal's structure and ground state.", "The gap of an oxide of Zn, Cd, In or tetravalent Sn in r²SCAN is often half the real one."], "structure": {"cell": {"a": 4.019, "b": 10.726, "c": 10.5}, "sites": [["Sn", "4c", 0, 0.182, 0.25], ["In", "8f", 0, 0.1379, 0.5668], ["O", "4c", 0, 0.7451, 0.25], ["O", "8f", 0, 0.0503, 0.1158], ["O", "8f", 0, 0.2995, 0.0866]], "relaxed_in": "r²SCAN", "starting_structure": "a guess, made by putting other elements into a known structure and scaling its cell"}, "values": {"refractive_index_at_long_wavelengths": 1.9, "electronic_permittivity": 3.59, "refractive_index_at_589_nm": 1.94, "refractive_index_at_589_nm_by_polarisation": {"along a": 1.92, "along b": 1.95, "along c": 1.96}, "birefringence_at_long_wavelengths": 0.039, "birefringence_at_589_nm": 0.042, "abbe_number": 24, "onset_of_direct_absorption_at_1_per_μm_eV": 3.57, "onset_above_band_gap_eV": 0.65, "onset_of_direct_absorption_at_10_per_μm_eV": 4.24, "direct_absorption_at_589_nm_per_μm": 0, "efficiency_of_an_ideal_solar_cell_0.5_μm_thick_by_direct_absorption_percent": 0.9}, "ground_state": {"method": "r²SCAN", "program": "dft", "energy_above_hull_meV_per_atom": 58, "magnetic_order": "none"}, "notes_on_the_results": {"notes": ["Every transition is moved up by 0.97 eV, which makes the least direct gap 3.04 eV, as in HSE06. The band gap in HSE06 is 2.92 eV, and without phonons nothing is absorbed between the two.", "The transition across r²SCAN's least direct gap, at Γ, is forbidden or nearly so: its Kane energy 2|p|²/m is under 0.01 eV. The first transition at that point whose mean Kane energy is 1 eV or more lies 0.52 eV higher.", "Direct absorption that is under 1 per μm, but can still matter in a thick piece, begins at the least direct gap of 3.04 eV.", "Some polarisation reaches 1 per μm at 3.56 eV, and at 3.75 eV all of them do, a spread of 0.20 eV. By axis, it is first reached at 3.56 eV along a, 3.58 eV along b and 3.75 eV along c.", "Sunlight (AM1.5G) offers 2.3 mA/cm² above the band gap of 2.92 eV, of which a film 500 nm thick on a mirror, with no reflection at its front, absorbs 0.4 by direct transitions. With only the radiative loss of a perfect absorber with that gap, a film's efficiency would be 0.9%."]}, "run_times": {"this_property": ["HSE06 single point with band energies (16 atoms, 81 k-points, bands at 3 k-points): 29 s on 16 vCPUs (AMD EPYC).", "r²SCAN single point with independent-particle optics, 2 runs (16 atoms, 80 k-points): 13 s (1 k-point for the optics, 24 empty bands) and 3.9 min (49 empty bands) on 4 vCPUs (AMD EPYC).", "Together these used 24 vCPU-minutes."]}}